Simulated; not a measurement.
{"material": "amorphous Ta₀.₆Ti₀.₄O₁.₆₇N₀.₄₂ on GaN", "family": "amorphous insulators on GaN and silicon carbide", "design": {"channel": "GaN", "host": "Ta", "guest": "Ti", "share": 0.4, "nitrogen": 0.2}, "what": "one periodic stack of amorphous Ta₀.₆Ti₀.₄O₁.₆₇N₀.₄₂ and GaN(0001), with two interfaces", "formula": "Ga120Ta21Ti14H18N137O64", "method": "Quenched from the melt with the learned potential PET-MAD, and partly relaxed in r²SCAN with the channel's inner planes held. The barriers use this stack's line-up, HSE06 edges for the channel, and dielectric-dependent PBE0 edges for the vibrating glass. The channel is two mirrored halves, whose backs are capped with hydrogen and face each other across a gap.", "check_against_measurements": {"summary": "Barriers for holes were compared with 18 photoemission values from three groups, mostly of simple oxides on GaN. A change of insulator within one group's values was 0.63 eV off, against 1.03 eV for predicting no change, but among the metal oxides alone it was hardly better than predicting no change. Barriers for electrons failed the same check (1.6 eV off, no better than no change), and oxynitrides, the interface's own dipole and the other properties are unchecked.", "properties": {"barrier for holes": {"bar": "missed, with an error in a change of 0.63 eV, where 0.5 was allowed and predicting no change gives 1.03", "least_change_taken_as_resolved": "0.65 eV"}}, "failed": {"barrier for electrons": "an error in a change of 1.63 eV, against a bar of 0.50 and 1.60 for predicting no change"}}, "known_limit": "Against 12 measured cases on GaN and SiC, ten of this method's conduction edges were within about 0.8 eV, as often high as low. MgO's was about 3 eV too low, and that of an oxide of Al and Ti 1.5 eV too high. So a change in the barrier for electrons between insulators was no better than predicting none.", "caveats": ["By our own rule, a cell is partly crystallised if its cations' strongest Bragg peak is over half a perfect crystal's. Glassy ones have 0.15 to 0.4 of it, and some lie between.", "The hybrid's gaps of these glasses can miss those of real films by about 2 eV either way. Silica's is 9.9 eV against a measured 8.9 (Afanas'ev and Stesmans, 2000), and MgO's barriers on GaN are 2.3 eV for holes and 0.1 for electrons, against a measured 1.2 and 2.8 (Supardan and colleagues, 2019)."], "against_photoemission": "This very pair wasn't compared. In the check's Ta₂O₅ on GaN, the insulator's conduction edge over the channel's valence edge is 0.78 eV above one group's measured value, and the barrier for holes is 0.44 eV above one group's measured value. Nitrogen moves the valence edge, and this design may miss by another amount.", "quench_ps": 13.8, "partly_crystallised": false, "strongest_bragg_peak_of_the_cations": 0.239, "barriers_ev": {"electrons": 0.769, "holes": 0.175}, "r2scan_gap_at_one_k_point_ev": 1.976, "largest_force_left_ev_angstrom": 0.152, "structure_from_learned_potential": {"lattice_angstrom": [[9.567, 5.524, 0.0], [-9.567, 5.524, 0.0], [0.0, 0.0, 46.447]], "sites_fractional": [["Ga", 0.9961, 0.4998, 0.6046], ["Ga", 0.1658, 0.8371, 0.6045], ["Ga", 0.9997, 0.0048, 0.6052], ["Ga", 0.1635, 0.3359, 0.6043], ["Ga", 0.3311, 0.668, 0.6047], ["Ga", 0.3308, 0.1736, 0.6056], ["Ga", 0.4949, 0.5026, 0.5994], ["Ga", 0.6664, 0.8364, 0.6022], ["Ga", 0.4977, 0.0023, 0.6027], ["Ga", 0.6651, 0.3419, 0.6043], ["Ga", 0.8337, 0.6716, 0.6043], ["Ga", 0.8317, 0.1672, 0.6041], ["N", 0.164, 0.6684, 0.5917], ["N", 0.332, 0.0056, 0.5909], ["N", 0.1656, 0.168, 0.5901], ["N", 0.327, 0.5021, 0.5889], ["N", 0.4965, 0.8353, 0.5895], ["N", 0.4971, 0.3342, 0.5898], ["N", 0.6673, 0.669, 0.5894], ["N", 0.8344, 0.0023, 0.5898], ["N", 0.6651, 0.1735, 0.5912], ["N", 0.8316, 0.504, 0.5903], ["N", 1.0, 0.8377, 0.5907], ["N", 0.9952, 0.3346, 0.5903], ["Ga", 0.1664, 0.6669, 0.5488], ["Ga", 0.3329, 0.0011, 0.5486], ["Ga", 0.1666, 0.1664, 0.5485], ["Ga", 0.3312, 0.5, 0.5475], ["Ga", 0.4991, 0.8331, 0.5479], ["Ga", 0.4993, 0.3321, 0.5478], ["Ga", 0.6679, 0.6675, 0.5476], ["Ga", 0.8345, 0.0006, 0.5481], ["Ga", 0.6669, 0.1679, 0.5485], ["Ga", 0.8333, 0.5006, 0.5483], ["Ga", 0.0002, 0.8344, 0.5486], ["Ga", 0.9995, 0.3334, 0.5484], ["N", 0.0, 0.5, 0.5344], ["N", 0.1667, 0.8333, 0.5344], ["N", 0.0, 0.0, 0.5344], ["N", 0.1667, 0.3333, 0.5344], ["N", 0.3333, 0.6667, 0.5344], ["N", 0.3333, 0.1667, 0.5344], ["N", 0.5, 0.5, 0.5344], ["N", 0.6667, 0.8333, 0.5344], ["N", 0.5, 0.0, 0.5344], ["N", 0.6667, 0.3333, 0.5344], ["N", 0.8333, 0.6667, 0.5344], ["N", 0.8333, 0.1667, 0.5344], ["Ga", 0.0, 0.5, 0.4922], ["Ga", 0.1667, 0.8333, 0.4922], ["Ga", 0.0, 0.0, 0.4922], ["Ga", 0.1667, 0.3333, 0.4922], ["Ga", 0.3333, 0.6667, 0.4922], ["Ga", 0.3333, 0.1667, 0.4922], ["Ga", 0.5, 0.5, 0.4922], ["Ga", 0.6667, 0.8333, 0.4922], ["Ga", 0.5, 0.0, 0.4922], ["Ga", 0.6667, 0.3333, 0.4922], ["Ga", 0.8333, 0.6667, 0.4922], ["Ga", 0.8333, 0.1667, 0.4922], ["N", 0.1667, 0.6667, 0.4785], ["N", 0.3333, 1.0, 0.4785], ["N", 0.1667, 0.1667, 0.4785], ["N", 0.3333, 0.5, 0.4785], ["N", 0.5, 0.8333, 0.4785], ["N", 0.5, 0.3333, 0.4785], ["N", 0.6667, 0.6667, 0.4785], ["N", 0.8333, 1.0, 0.4785], ["N", 0.6667, 0.1667, 0.4785], ["N", 0.8333, 0.5, 0.4785], ["N", 0.0, 0.8333, 0.4785], ["N", 1.0, 0.3333, 0.4785], ["Ga", 0.1667, 0.6667, 0.4363], ["Ga", 0.3333, 1.0, 0.4363], ["Ga", 0.1667, 0.1667, 0.4363], ["Ga", 0.3333, 0.5, 0.4363], ["Ga", 0.5, 0.8333, 0.4363], ["Ga", 0.5, 0.3333, 0.4363], ["Ga", 0.6667, 0.6667, 0.4363], ["Ga", 0.8333, 1.0, 0.4363], ["Ga", 0.6667, 0.1667, 0.4363], ["Ga", 0.8333, 0.5, 0.4363], ["Ga", 0.0, 0.8333, 0.4363], ["Ga", 1.0, 0.3333, 0.4363], ["N", 0.0, 0.5, 0.4225], ["N", 0.1667, 0.8333, 0.4225], ["N", 0.0, 0.0, 0.4225], ["N", 0.1667, 0.3333, 0.4225], ["N", 0.3333, 0.6667, 0.4225], ["N", 0.3333, 0.1667, 0.4225], ["N", 0.5, 0.5, 0.4225], ["N", 0.6667, 0.8333, 0.4225], ["N", 0.5, 0.0, 0.4225], ["N", 0.6667, 0.3333, 0.4225], ["N", 0.8333, 0.6667, 0.4225], ["N", 0.8333, 0.1667, 0.4225], ["Ga", 0.0, 0.5, 0.3804], ["Ga", 0.1667, 0.8333, 0.3804], ["Ga", 0.0, 0.0, 0.3804], ["Ga", 0.1667, 0.3333, 0.3804], ["Ga", 0.3333, 0.6667, 0.3804], ["Ga", 0.3333, 0.1667, 0.3804], ["Ga", 0.5, 0.5, 0.3804], ["Ga", 0.6667, 0.8333, 0.3804], ["Ga", 0.5, 0.0, 0.3804], ["Ga", 0.6667, 0.3333, 0.3804], ["Ga", 0.8333, 0.6667, 0.3804], ["Ga", 0.8333, 0.1667, 0.3804], ["N", 0.1667, 0.6667, 0.3666], ["N", 0.3333, 1.0, 0.3666], ["N", 0.1667, 0.1667, 0.3666], ["N", 0.3333, 0.5, 0.3666], ["N", 0.5, 0.8333, 0.3666], ["N", 0.5, 0.3333, 0.3666], ["N", 0.6667, 0.6667, 0.3666], ["N", 0.8333, 1.0, 0.3666], ["N", 0.6667, 0.1667, 0.3666], ["N", 0.8333, 0.5, 0.3666], ["N", 0.0, 0.8333, 0.3666], ["N", 1.0, 0.3333, 0.3666], ["H", 0.3333, 1.0, 0.3447], ["H", 0.1667, 0.1667, 0.3447], ["H", 0.3333, 0.5, 0.3447], ["H", 0.5, 0.8333, 0.3447], ["H", 0.6667, 0.6667, 0.3447], ["H", 0.6667, 0.1667, 0.3447], ["H", 0.8333, 0.5, 0.3447], ["H", 0.0, 0.8333, 0.3447], ["H", 1.0, 0.3333, 0.3447], ["Ga", 0.0041, 0.5022, 0.9996], ["Ga", 0.1694, 0.8329, 0.0018], ["Ga", 0.0039, 0.9997, 0.002], ["Ga", 0.1699, 0.3346, 0.9997], ["Ga", 0.3331, 0.6674, 0.0012], ["Ga", 0.3364, 0.171, 0.9989], ["Ga", 0.4995, 0.5026, 0.0017], ["Ga", 0.6653, 0.8354, 0.9999], ["Ga", 0.5032, 0.0026, 0.9991], ["Ga", 0.6686, 0.3339, 0.9997], ["Ga", 0.8336, 0.6662, 0.0017], ["Ga", 0.8367, 0.1661, 0.002], ["N", 0.1676, 0.6669, 0.015], ["N", 0.337, 0.004, 0.0126], ["N", 0.171, 0.1686, 0.0144], ["N", 0.3321, 0.5007, 0.0147], ["N", 0.4986, 0.836, 0.0143], ["N", 0.5028, 0.3365, 0.0138], ["N", 0.6671, 0.6689, 0.0136], ["N", 0.8347, 0.9978, 0.0146], ["N", 0.6696, 0.1675, 0.0138], ["N", 0.8354, 0.4994, 0.0133], ["N", 0.0017, 0.8321, 0.015], ["N", 0.0028, 0.3347, 0.0135], ["Ga", 0.1668, 0.6664, 0.0564], ["Ga", 0.3344, 0.0011, 0.0554], ["Ga", 0.168, 0.1674, 0.056], ["Ga", 0.3327, 0.4999, 0.0563], ["Ga", 0.4998, 0.834, 0.056], ["Ga", 0.5002, 0.3334, 0.0558], ["Ga", 0.6666, 0.6673, 0.056], ["Ga", 0.8332, 0.9992, 0.0563], ["Ga", 0.6668, 0.1666, 0.0559], ["Ga", 0.8338, 0.4995, 0.0557], ["Ga", 0.0004, 0.8333, 0.0566], ["Ga", 0.001, 0.334, 0.0558], ["N", 0.0, 0.5, 0.0697], ["N", 0.1667, 0.8333, 0.0697], ["N", 0.0, 0.0, 0.0697], ["N", 0.1667, 0.3333, 0.0697], ["N", 0.3333, 0.6667, 0.0697], ["N", 0.3333, 0.1667, 0.0697], ["N", 0.5, 0.5, 0.0697], ["N", 0.6667, 0.8333, 0.0697], ["N", 0.5, 0.0, 0.0697], ["N", 0.6667, 0.3333, 0.0697], ["N", 0.8333, 0.6667, 0.0697], ["N", 0.8333, 0.1667, 0.0697], ["Ga", 0.0, 0.5, 0.1118], ["Ga", 0.1667, 0.8333, 0.1118], ["Ga", 0.0, 0.0, 0.1118], ["Ga", 0.1667, 0.3333, 0.1118], ["Ga", 0.3333, 0.6667, 0.1118], ["Ga", 0.3333, 0.1667, 0.1118], ["Ga", 0.5, 0.5, 0.1118], ["Ga", 0.6667, 0.8333, 0.1118], ["Ga", 0.5, 0.0, 0.1118], ["Ga", 0.6667, 0.3333, 0.1118], ["Ga", 0.8333, 0.6667, 0.1118], ["Ga", 0.8333, 0.1667, 0.1118], ["N", 0.1667, 0.6667, 0.1256], ["N", 0.3333, 1.0, 0.1256], ["N", 0.1667, 0.1667, 0.1256], ["N", 0.3333, 0.5, 0.1256], ["N", 0.5, 0.8333, 0.1256], ["N", 0.5, 0.3333, 0.1256], ["N", 0.6667, 0.6667, 0.1256], ["N", 0.8333, 1.0, 0.1256], ["N", 0.6667, 0.1667, 0.1256], ["N", 0.8333, 0.5, 0.1256], ["N", 0.0, 0.8333, 0.1256], ["N", 1.0, 0.3333, 0.1256], ["Ga", 0.1667, 0.6667, 0.1678], ["Ga", 0.3333, 1.0, 0.1678], ["Ga", 0.1667, 0.1667, 0.1678], ["Ga", 0.3333, 0.5, 0.1678], ["Ga", 0.5, 0.8333, 0.1678], ["Ga", 0.5, 0.3333, 0.1678], ["Ga", 0.6667, 0.6667, 0.1678], ["Ga", 0.8333, 1.0, 0.1678], ["Ga", 0.6667, 0.1667, 0.1678], ["Ga", 0.8333, 0.5, 0.1678], ["Ga", 0.0, 0.8333, 0.1678], ["Ga", 1.0, 0.3333, 0.1678], ["N", 0.0, 0.5, 0.1815], ["N", 0.1667, 0.8333, 0.1815], ["N", 0.0, 0.0, 0.1815], ["N", 0.1667, 0.3333, 0.1815], ["N", 0.3333, 0.6667, 0.1815], ["N", 0.3333, 0.1667, 0.1815], ["N", 0.5, 0.5, 0.1815], ["N", 0.6667, 0.8333, 0.1815], ["N", 0.5, 0.0, 0.1815], ["N", 0.6667, 0.3333, 0.1815], ["N", 0.8333, 0.6667, 0.1815], ["N", 0.8333, 0.1667, 0.1815], ["Ga", 0.0, 0.5, 0.2237], ["Ga", 0.1667, 0.8333, 0.2237], ["Ga", 0.0, 0.0, 0.2237], ["Ga", 0.1667, 0.3333, 0.2237], ["Ga", 0.3333, 0.6667, 0.2237], ["Ga", 0.3333, 0.1667, 0.2237], ["Ga", 0.5, 0.5, 0.2237], ["Ga", 0.6667, 0.8333, 0.2237], ["Ga", 0.5, 0.0, 0.2237], ["Ga", 0.6667, 0.3333, 0.2237], ["Ga", 0.8333, 0.6667, 0.2237], ["Ga", 0.8333, 0.1667, 0.2237], ["N", 0.1667, 0.6667, 0.2374], ["N", 0.3333, 1.0, 0.2374], ["N", 0.1667, 0.1667, 0.2374], ["N", 0.3333, 0.5, 0.2374], ["N", 0.5, 0.8333, 0.2374], ["N", 0.5, 0.3333, 0.2374], ["N", 0.6667, 0.6667, 0.2374], ["N", 0.8333, 1.0, 0.2374], ["N", 0.6667, 0.1667, 0.2374], ["N", 0.8333, 0.5, 0.2374], ["N", 0.0, 0.8333, 0.2374], ["N", 1.0, 0.3333, 0.2374], ["H", 0.3333, 1.0, 0.2594], ["H", 0.1667, 0.1667, 0.2594], ["H", 0.3333, 0.5, 0.2594], ["H", 0.5, 0.8333, 0.2594], ["H", 0.6667, 0.6667, 0.2594], ["H", 0.6667, 0.1667, 0.2594], ["H", 0.8333, 0.5, 0.2594], ["H", 0.0, 0.8333, 0.2594], ["H", 1.0, 0.3333, 0.2594], ["O", 0.5752, 0.771, 0.816], ["Ti", 0.945, 0.5168, 0.8746], ["Ta", 0.6374, 0.9843, 0.6639], ["Ti", 0.3185, 0.0632, 0.8713], ["Ti", 0.9062, 0.0418, 0.7618], ["O", 0.3955, 0.2259, 0.8494], ["O", 0.6543, 0.3185, 0.9606], ["O", 0.4801, 0.5026, 0.6391], ["O", 0.4989, 0.2975, 0.6997], ["O", 0.0697, 0.0387, 0.7607], ["O", 0.5302, 0.0375, 0.9584], ["O", 0.0068, 0.6505, 0.8455], ["O", 0.6591, 0.1622, 0.9106], ["O", 0.618, 0.1833, 0.7469], ["O", 0.3278, 0.6717, 0.9613], ["Ti", 0.2601, 0.554, 0.8841], ["O", 0.859, 0.6819, 0.6443], ["N", 0.6454, 0.8255, 0.6423], ["Ta", 0.1586, 0.6546, 0.9338], ["O", 0.5914, 0.1739, 0.8047], ["O", 0.8455, 0.409, 0.7717], ["O", 0.1229, 0.9885, 0.8657], ["O", 0.8045, 0.5276, 0.8944], ["Ti", 0.781, 0.158, 0.8762], ["Ta", 0.6232, 0.2115, 0.7082], ["O", 0.4911, 0.9934, 0.6435], ["O", 0.7741, 0.3875, 0.6961], ["N", 0.5304, 0.6224, 0.7458], ["N", 0.8623, 0.7559, 0.8067], ["Ta", 0.4906, 0.4041, 0.8303], ["Ta", 0.144, 0.1834, 0.6696], ["O", 0.6306, 0.6665, 0.9178], ["O", 0.9189, 0.8712, 0.9104], ["Ta", 0.0549, 0.5053, 0.7737], ["O", 0.8485, 0.6832, 0.9617], ["N", 0.5568, 0.5577, 0.691], ["Ti", 0.4026, 0.0436, 0.8105], ["N", 0.8646, 0.3313, 0.862], ["Ta", 0.9952, 0.8218, 0.942], ["O", 0.2816, 0.3386, 0.6987], ["Ti", 0.1918, 0.1108, 0.7908], ["N", 0.5014, 0.351, 0.9139], ["Ta", 0.4641, 0.4384, 0.7256], ["N", 0.5733, 0.5345, 0.8594], ["O", 0.1152, 0.1592, 0.9075], ["O", 0.9817, 0.6766, 0.6891], ["Ta", 0.523, 0.2052, 0.9325], ["O", 0.661, 0.3916, 0.6451], ["Ti", 0.5114, 0.3854, 0.6637], ["O", 0.3794, 0.1915, 0.7887], ["Ta", 0.4894, 0.7057, 0.9332], ["O", 0.3418, 0.6547, 0.6445], ["O", 0.9434, 0.1409, 0.8593], ["Ti", 0.3868, 0.5506, 0.7741], ["O", 0.9828, 0.229, 0.755], ["O", 0.1367, 0.2025, 0.8152], ["O", 0.8206, 0.8697, 0.8591], ["O", 0.7116, 0.1121, 0.6959], ["Ta", 0.9793, 0.0074, 0.8809], ["O", 0.8484, 0.1448, 0.9617], ["O", 0.2569, 0.6024, 0.777], ["O", 0.8505, 0.0158, 0.7998], ["Ti", 0.0256, 0.759, 0.8139], ["Ta", 0.9787, 0.836, 0.6744], ["O", 0.3543, 0.5023, 0.9126], ["Ta", 0.0181, 0.1506, 0.9417], ["O", 0.6515, 0.0066, 0.8533], ["N", 0.1435, 0.3003, 0.643], ["O", 0.8341, 0.8192, 0.6966], ["O", 0.7857, 0.1145, 0.6419], ["Ta", 0.1264, 0.3278, 0.7271], ["N", 0.0208, 0.9988, 0.961], ["Ti", 0.8621, 0.5232, 0.667], ["O", 0.0909, 0.4756, 0.7327], ["Ta", 0.7705, 0.846, 0.8202], ["O", 0.0358, 0.5238, 0.9605], ["O", 0.0085, 0.9992, 0.6459], ["N", 0.3444, 0.1934, 0.6487], ["O", 0.5775, 0.8747, 0.9096], ["O", 0.3578, 0.6962, 0.8566], ["Ta", 0.6344, 0.5256, 0.8964], ["O", 0.1559, 0.8177, 0.9619], ["O", 0.4699, 0.5129, 0.9619], ["O", 0.1948, 0.4053, 0.8581], ["Ta", 0.4802, 0.8606, 0.8375], ["O", 0.18, 0.8625, 0.6445], ["Ta", 0.3078, 0.0183, 0.6679], ["O", 0.0562, 0.6678, 0.7841], ["O", 0.0193, 0.1841, 0.6993], ["O", 0.1828, 0.9528, 0.8078], ["N", 0.0909, 0.5233, 0.8997], ["O", 0.3336, 0.717, 0.912], ["Ti", 0.6567, 0.7624, 0.7177], ["O", 0.3684, 0.062, 0.908], ["O", 0.8513, 0.0845, 0.9105], ["N", 0.2912, 0.3819, 0.7521], ["Ti", 0.3541, 0.3668, 0.9395], ["O", 0.4498, 0.0456, 0.6949], ["N", 0.6302, 0.8475, 0.9605], ["Ti", 0.0603, 0.2929, 0.8345], ["O", 0.3983, 0.4728, 0.8084], ["O", 0.3686, 0.2059, 0.9589], ["Ta", 0.6551, 0.3223, 0.7778], ["O", 0.0378, 0.3979, 0.8063], ["O", 0.962, 0.4841, 0.6439], ["Ta", 0.5013, 0.6706, 0.6625], ["O", 0.4242, 0.8953, 0.8008], ["N", 0.1559, 0.9974, 0.69], ["O", 0.6454, 0.4358, 0.8089], ["N", 0.1731, 0.3102, 0.9588], ["O", 0.0671, 0.7412, 0.9141], ["N", 0.3894, 0.9768, 0.8488], ["Ta", 0.6746, 0.0144, 0.9373], ["O", 0.7599, 0.9138, 0.7424], ["O", 0.5798, 0.4009, 0.7509], ["N", 0.5541, 0.8124, 0.6937]]}, "structure_after_r2scan": {"lattice_angstrom": [[9.567, 5.524, 0.0], [-9.567, 5.524, 0.0], [0.0, 0.0, 46.447]], "sites_fractional": [["Ga", 0.9952, 0.4944, 0.6043], ["Ga", 0.1655, 0.8324, 0.6038], ["Ga", 0.9988, 0.9985, 0.605], ["Ga", 0.1622, 0.3298, 0.6045], ["Ga", 0.3307, 0.6633, 0.6046], ["Ga", 0.3302, 0.1675, 0.605], ["Ga", 0.4946, 0.4979, 0.5994], ["Ga", 0.664, 0.8319, 0.6031], ["Ga", 0.4962, 0.9963, 0.6019], ["Ga", 0.6645, 0.337, 0.604], ["Ga", 0.8333, 0.6661, 0.6042], ["Ga", 0.8271, 0.1606, 0.6051], ["N", 0.1634, 0.6634, 0.5915], ["N", 0.3308, 0.0007, 0.5901], ["N", 0.1643, 0.1624, 0.5898], ["N", 0.3263, 0.4971, 0.589], ["N", 0.4955, 0.8296, 0.5891], ["N", 0.4968, 0.3303, 0.5896], ["N", 0.667, 0.6654, 0.5898], ["N", 0.833, 0.9978, 0.5904], ["N", 0.6632, 0.1688, 0.5909], ["N", 0.8313, 0.4996, 0.59], ["N", 0.9989, 0.8322, 0.5905], ["N", 0.9929, 0.3279, 0.5907], ["Ga", 0.1665, 0.6662, 0.5488], ["Ga", 0.3328, 0.0007, 0.5482], ["Ga", 0.1665, 0.1659, 0.5484], ["Ga", 0.3312, 0.4996, 0.5476], ["Ga", 0.4992, 0.8323, 0.5478], ["Ga", 0.4993, 0.3317, 0.5478], ["Ga", 0.6679, 0.6674, 0.5479], ["Ga", 0.8341, 0.0002, 0.5485], ["Ga", 0.6669, 0.1675, 0.5485], ["Ga", 0.8332, 0.5002, 0.5482], ["Ga", 0.9999, 0.8338, 0.5485], ["Ga", 0.999, 0.3323, 0.5487], ["N", 0.0, 0.5, 0.5344], ["N", 0.1667, 0.8333, 0.5344], ["N", 0.0, 0.0, 0.5344], ["N", 0.1667, 0.3333, 0.5344], ["N", 0.3333, 0.6667, 0.5344], ["N", 0.3333, 0.1667, 0.5344], ["N", 0.5, 0.5, 0.5344], ["N", 0.6667, 0.8333, 0.5344], ["N", 0.5, 0.0, 0.5344], ["N", 0.6667, 0.3333, 0.5344], ["N", 0.8333, 0.6667, 0.5344], ["N", 0.8333, 0.1667, 0.5344], ["Ga", 0.0, 0.5, 0.4922], ["Ga", 0.1667, 0.8333, 0.4922], ["Ga", 0.0, 0.0, 0.4922], ["Ga", 0.1667, 0.3333, 0.4922], ["Ga", 0.3333, 0.6667, 0.4922], ["Ga", 0.3333, 0.1667, 0.4922], ["Ga", 0.5, 0.5, 0.4922], ["Ga", 0.6667, 0.8333, 0.4922], ["Ga", 0.5, 0.0, 0.4922], ["Ga", 0.6667, 0.3333, 0.4922], ["Ga", 0.8333, 0.6667, 0.4922], ["Ga", 0.8333, 0.1667, 0.4922], ["N", 0.1667, 0.6667, 0.4785], ["N", 0.3333, 1.0, 0.4785], ["N", 0.1667, 0.1667, 0.4785], ["N", 0.3333, 0.5, 0.4785], ["N", 0.5, 0.8333, 0.4785], ["N", 0.5, 0.3333, 0.4785], ["N", 0.6667, 0.6667, 0.4785], ["N", 0.8333, 1.0, 0.4785], ["N", 0.6667, 0.1667, 0.4785], ["N", 0.8333, 0.5, 0.4785], ["N", 0.0, 0.8333, 0.4785], ["N", 1.0, 0.3333, 0.4785], ["Ga", 0.1667, 0.6667, 0.4363], ["Ga", 0.3333, 1.0, 0.4363], ["Ga", 0.1667, 0.1667, 0.4363], ["Ga", 0.3333, 0.5, 0.4363], ["Ga", 0.5, 0.8333, 0.4363], ["Ga", 0.5, 0.3333, 0.4363], ["Ga", 0.6667, 0.6667, 0.4363], ["Ga", 0.8333, 1.0, 0.4363], ["Ga", 0.6667, 0.1667, 0.4363], ["Ga", 0.8333, 0.5, 0.4363], ["Ga", 0.0, 0.8333, 0.4363], ["Ga", 1.0, 0.3333, 0.4363], ["N", 0.0, 0.5, 0.4225], ["N", 0.1667, 0.8333, 0.4225], ["N", 0.0, 0.0, 0.4225], ["N", 0.1667, 0.3333, 0.4225], ["N", 0.3333, 0.6667, 0.4225], ["N", 0.3333, 0.1667, 0.4225], ["N", 0.5, 0.5, 0.4225], ["N", 0.6667, 0.8333, 0.4225], ["N", 0.5, 0.0, 0.4225], ["N", 0.6667, 0.3333, 0.4225], ["N", 0.8333, 0.6667, 0.4225], ["N", 0.8333, 0.1667, 0.4225], ["Ga", 0.0, 0.5, 0.3804], ["Ga", 0.1667, 0.8333, 0.3804], ["Ga", 0.0, 0.0, 0.3804], ["Ga", 0.1667, 0.3333, 0.3804], ["Ga", 0.3333, 0.6667, 0.3804], ["Ga", 0.3333, 0.1667, 0.3804], ["Ga", 0.5, 0.5, 0.3804], ["Ga", 0.6667, 0.8333, 0.3804], ["Ga", 0.5, 0.0, 0.3804], ["Ga", 0.6667, 0.3333, 0.3804], ["Ga", 0.8333, 0.6667, 0.3804], ["Ga", 0.8333, 0.1667, 0.3804], ["N", 0.1667, 0.6667, 0.3666], ["N", 0.3333, 1.0, 0.3666], ["N", 0.1667, 0.1667, 0.3666], ["N", 0.3333, 0.5, 0.3666], ["N", 0.5, 0.8333, 0.3666], ["N", 0.5, 0.3333, 0.3666], ["N", 0.6667, 0.6667, 0.3666], ["N", 0.8333, 1.0, 0.3666], ["N", 0.6667, 0.1667, 0.3666], ["N", 0.8333, 0.5, 0.3666], ["N", 0.0, 0.8333, 0.3666], ["N", 1.0, 0.3333, 0.3666], ["H", 0.3333, 1.0, 0.3447], ["H", 0.1667, 0.1667, 0.3447], ["H", 0.3333, 0.5, 0.3447], ["H", 0.5, 0.8333, 0.3447], ["H", 0.6667, 0.6667, 0.3447], ["H", 0.6667, 0.1667, 0.3447], ["H", 0.8333, 0.5, 0.3447], ["H", 0.0, 0.8333, 0.3447], ["H", 1.0, 0.3333, 0.3447], ["Ga", 0.0055, 0.5031, 0.9994], ["Ga", 0.1708, 0.8337, 0.0019], ["Ga", 0.006, 0.001, 0.0021], ["Ga", 0.1713, 0.3352, 0.9994], ["Ga", 0.3345, 0.6687, 0.0009], ["Ga", 0.3383, 0.1726, 0.9986], ["Ga", 0.5009, 0.5038, 0.0011], ["Ga", 0.6665, 0.8362, 0.9996], ["Ga", 0.5047, 0.0041, 0.9992], ["Ga", 0.6705, 0.3354, 0.9996], ["Ga", 0.8348, 0.6668, 0.0016], ["Ga", 0.838, 0.167, 0.0019], ["N", 0.1692, 0.6676, 0.015], ["N", 0.3383, 0.0055, 0.0126], ["N", 0.1733, 0.1699, 0.0144], ["N", 0.3337, 0.5017, 0.0144], ["N", 0.5001, 0.8372, 0.0142], ["N", 0.5045, 0.3381, 0.0136], ["N", 0.6685, 0.6698, 0.0135], ["N", 0.836, 0.9987, 0.0145], ["N", 0.6713, 0.1688, 0.0139], ["N", 0.8372, 0.5006, 0.0133], ["N", 0.0029, 0.8328, 0.015], ["N", 0.0043, 0.3357, 0.0134], ["Ga", 0.1669, 0.6664, 0.0563], ["Ga", 0.3346, 0.0015, 0.0554], ["Ga", 0.1683, 0.1677, 0.056], ["Ga", 0.3328, 0.4999, 0.0561], ["Ga", 0.4998, 0.8341, 0.0559], ["Ga", 0.5004, 0.3337, 0.0556], ["Ga", 0.6667, 0.6674, 0.0559], ["Ga", 0.8333, 0.9993, 0.0562], ["Ga", 0.667, 0.1668, 0.0558], ["Ga", 0.834, 0.4996, 0.0556], ["Ga", 0.0004, 0.8333, 0.0565], ["Ga", 0.0012, 0.3341, 0.0557], ["N", 0.0, 0.5, 0.0697], ["N", 0.1667, 0.8333, 0.0697], ["N", 0.0, 0.0, 0.0697], ["N", 0.1667, 0.3333, 0.0697], ["N", 0.3333, 0.6667, 0.0697], ["N", 0.3333, 0.1667, 0.0697], ["N", 0.5, 0.5, 0.0697], ["N", 0.6667, 0.8333, 0.0697], ["N", 0.5, 0.0, 0.0697], ["N", 0.6667, 0.3333, 0.0697], ["N", 0.8333, 0.6667, 0.0697], ["N", 0.8333, 0.1667, 0.0697], ["Ga", 0.0, 0.5, 0.1118], ["Ga", 0.1667, 0.8333, 0.1118], ["Ga", 0.0, 0.0, 0.1118], ["Ga", 0.1667, 0.3333, 0.1118], ["Ga", 0.3333, 0.6667, 0.1118], ["Ga", 0.3333, 0.1667, 0.1118], ["Ga", 0.5, 0.5, 0.1118], ["Ga", 0.6667, 0.8333, 0.1118], ["Ga", 0.5, 0.0, 0.1118], ["Ga", 0.6667, 0.3333, 0.1118], ["Ga", 0.8333, 0.6667, 0.1118], ["Ga", 0.8333, 0.1667, 0.1118], ["N", 0.1667, 0.6667, 0.1256], ["N", 0.3333, 1.0, 0.1256], ["N", 0.1667, 0.1667, 0.1256], ["N", 0.3333, 0.5, 0.1256], ["N", 0.5, 0.8333, 0.1256], ["N", 0.5, 0.3333, 0.1256], ["N", 0.6667, 0.6667, 0.1256], ["N", 0.8333, 1.0, 0.1256], ["N", 0.6667, 0.1667, 0.1256], ["N", 0.8333, 0.5, 0.1256], ["N", 0.0, 0.8333, 0.1256], ["N", 1.0, 0.3333, 0.1256], ["Ga", 0.1667, 0.6667, 0.1678], ["Ga", 0.3333, 1.0, 0.1678], ["Ga", 0.1667, 0.1667, 0.1678], ["Ga", 0.3333, 0.5, 0.1678], ["Ga", 0.5, 0.8333, 0.1678], ["Ga", 0.5, 0.3333, 0.1678], ["Ga", 0.6667, 0.6667, 0.1678], ["Ga", 0.8333, 1.0, 0.1678], ["Ga", 0.6667, 0.1667, 0.1678], ["Ga", 0.8333, 0.5, 0.1678], ["Ga", 0.0, 0.8333, 0.1678], ["Ga", 1.0, 0.3333, 0.1678], ["N", 0.0, 0.5, 0.1815], ["N", 0.1667, 0.8333, 0.1815], ["N", 0.0, 0.0, 0.1815], ["N", 0.1667, 0.3333, 0.1815], ["N", 0.3333, 0.6667, 0.1815], ["N", 0.3333, 0.1667, 0.1815], ["N", 0.5, 0.5, 0.1815], ["N", 0.6667, 0.8333, 0.1815], ["N", 0.5, 0.0, 0.1815], ["N", 0.6667, 0.3333, 0.1815], ["N", 0.8333, 0.6667, 0.1815], ["N", 0.8333, 0.1667, 0.1815], ["Ga", 0.0, 0.5, 0.2237], ["Ga", 0.1667, 0.8333, 0.2237], ["Ga", 0.0, 0.0, 0.2237], ["Ga", 0.1667, 0.3333, 0.2237], ["Ga", 0.3333, 0.6667, 0.2237], ["Ga", 0.3333, 0.1667, 0.2237], ["Ga", 0.5, 0.5, 0.2237], ["Ga", 0.6667, 0.8333, 0.2237], ["Ga", 0.5, 0.0, 0.2237], ["Ga", 0.6667, 0.3333, 0.2237], ["Ga", 0.8333, 0.6667, 0.2237], ["Ga", 0.8333, 0.1667, 0.2237], ["N", 0.1667, 0.6667, 0.2374], ["N", 0.3333, 1.0, 0.2374], ["N", 0.1667, 0.1667, 0.2374], ["N", 0.3333, 0.5, 0.2374], ["N", 0.5, 0.8333, 0.2374], ["N", 0.5, 0.3333, 0.2374], ["N", 0.6667, 0.6667, 0.2374], ["N", 0.8333, 1.0, 0.2374], ["N", 0.6667, 0.1667, 0.2374], ["N", 0.8333, 0.5, 0.2374], ["N", 0.0, 0.8333, 0.2374], ["N", 1.0, 0.3333, 0.2374], ["H", 0.3333, 1.0, 0.2594], ["H", 0.1667, 0.1667, 0.2594], ["H", 0.3333, 0.5, 0.2594], ["H", 0.5, 0.8333, 0.2594], ["H", 0.6667, 0.6667, 0.2594], ["H", 0.6667, 0.1667, 0.2594], ["H", 0.8333, 0.5, 0.2594], ["H", 0.0, 0.8333, 0.2594], ["H", 1.0, 0.3333, 0.2594], ["O", 0.5692, 0.758, 0.818], ["Ti", 0.9408, 0.5015, 0.8728], ["Ta", 0.6186, 0.97, 0.6656], ["Ti", 0.3199, 0.0579, 0.8727], ["Ti", 0.8952, 0.0076, 0.7632], ["O", 0.3864, 0.223, 0.8529], ["O", 0.6603, 0.3228, 0.9605], ["O", 0.48, 0.4906, 0.6391], ["O", 0.4913, 0.2719, 0.6987], ["O", 0.0623, 0.0128, 0.7628], ["O", 0.5336, 0.0399, 0.9589], ["O", 0.0077, 0.6294, 0.8434], ["O", 0.6618, 0.1633, 0.9107], ["O", 0.6093, 0.1625, 0.7465], ["O", 0.3291, 0.6718, 0.9612], ["Ti", 0.2544, 0.5449, 0.8843], ["O", 0.858, 0.6692, 0.6441], ["N", 0.6367, 0.8164, 0.6431], ["Ta", 0.1575, 0.6532, 0.9335], ["O", 0.5763, 0.147, 0.8033], ["O", 0.8344, 0.3888, 0.7713], ["O", 0.1248, 0.9814, 0.867], ["O", 0.8028, 0.5207, 0.8915], ["Ti", 0.7789, 0.1459, 0.876], ["Ta", 0.6272, 0.1985, 0.708], ["O", 0.4727, 0.9699, 0.6415], ["O", 0.7722, 0.3764, 0.696], ["N", 0.5147, 0.5939, 0.7449], ["N", 0.8497, 0.7282, 0.8062], ["Ta", 0.4788, 0.3889, 0.83], ["Ta", 0.1425, 0.1678, 0.6685], ["O", 0.6269, 0.6661, 0.9155], ["O", 0.9163, 0.8682, 0.9115], ["Ta", 0.0454, 0.4895, 0.7717], ["O", 0.8488, 0.6809, 0.9616], ["N", 0.5519, 0.5364, 0.691], ["Ti", 0.3878, 0.0191, 0.8104], ["N", 0.8702, 0.3176, 0.8595], ["Ta", 0.997, 0.8213, 0.9426], ["O", 0.2742, 0.3176, 0.6984], ["Ti", 0.1743, 0.0897, 0.7943], ["N", 0.5066, 0.3535, 0.9133], ["Ta", 0.4496, 0.4104, 0.7252], ["N", 0.5685, 0.5276, 0.8578], ["O", 0.1132, 0.1561, 0.9072], ["O", 0.9851, 0.664, 0.6882], ["Ta", 0.5283, 0.209, 0.9325], ["O", 0.6601, 0.38, 0.6445], ["Ti", 0.5111, 0.3723, 0.6637], ["O", 0.3618, 0.1745, 0.7923], ["Ta", 0.4894, 0.7048, 0.9327], ["O", 0.3374, 0.6409, 0.6442], ["O", 0.9347, 0.1252, 0.8598], ["Ti", 0.369, 0.5254, 0.7726], ["O", 0.9672, 0.192, 0.7541], ["O", 0.1195, 0.1871, 0.8171], ["O", 0.8259, 0.8526, 0.8596], ["O", 0.7169, 0.0987, 0.6969], ["Ta", 0.9793, 0.9992, 0.8811], ["O", 0.8508, 0.1441, 0.9618], ["O", 0.2466, 0.5883, 0.7732], ["O", 0.843, 0.988, 0.8014], ["Ti", 0.0154, 0.7354, 0.8121], ["Ta", 0.9781, 0.8224, 0.6743], ["O", 0.352, 0.497, 0.9125], ["Ta", 0.0198, 0.1493, 0.9416], ["O", 0.649, 0.995, 0.854], ["N", 0.1407, 0.2868, 0.6428], ["O", 0.8292, 0.799, 0.6958], ["O", 0.76, 0.1004, 0.6418], ["Ta", 0.1087, 0.2966, 0.7268], ["N", 0.0244, 0.9993, 0.9614], ["Ti", 0.8622, 0.5117, 0.6667], ["O", 0.0666, 0.4407, 0.7313], ["Ta", 0.7614, 0.819, 0.8218], ["O", 0.0364, 0.5228, 0.9604], ["O", 0.0063, 0.9846, 0.6455], ["N", 0.3423, 0.179, 0.6475], ["O", 0.5716, 0.8759, 0.91], ["O", 0.3505, 0.6861, 0.8569], ["Ta", 0.6363, 0.5262, 0.8946], ["O", 0.1581, 0.8173, 0.9621], ["O", 0.4733, 0.5153, 0.9614], ["O", 0.183, 0.3977, 0.8581], ["Ta", 0.4758, 0.8481, 0.8381], ["O", 0.1778, 0.8538, 0.6436], ["Ta", 0.3102, 0.0063, 0.6669], ["O", 0.0438, 0.6524, 0.7805], ["O", 0.0129, 0.1593, 0.6978], ["O", 0.1693, 0.9291, 0.8095], ["N", 0.0858, 0.52, 0.8997], ["O", 0.3301, 0.7097, 0.9116], ["Ti", 0.6463, 0.7335, 0.7176], ["O", 0.3721, 0.061, 0.9093], ["O", 0.8483, 0.0792, 0.9108], ["N", 0.2765, 0.3565, 0.7516], ["Ti", 0.3577, 0.3671, 0.9393], ["O", 0.4661, 0.027, 0.6909], ["N", 0.6319, 0.8457, 0.9601], ["Ti", 0.0448, 0.2849, 0.8352], ["O", 0.3871, 0.4587, 0.808], ["O", 0.3733, 0.2083, 0.9587], ["Ta", 0.6445, 0.3008, 0.7777], ["O", 0.0342, 0.386, 0.8045], ["O", 0.959, 0.4703, 0.6433], ["Ta", 0.4956, 0.6556, 0.6624], ["O", 0.4073, 0.8684, 0.8019], ["N", 0.1586, 0.9818, 0.6898], ["O", 0.6321, 0.4117, 0.8091], ["N", 0.1751, 0.3093, 0.9586], ["O", 0.0689, 0.7435, 0.9143], ["N", 0.3901, 0.9721, 0.8492], ["Ta", 0.6751, 0.0143, 0.9375], ["O", 0.7518, 0.8757, 0.7438], ["O", 0.5615, 0.3709, 0.7509], ["N", 0.5458, 0.7912, 0.6945]]}, "definitions": "The barrier for holes is the channel's valence edge less the insulator's, and that for electrons is the insulator's conduction edge less the channel's. By our own rule, the glass's valence edge passes over one filled level for every 20 anions, which in oxides usually puts it 0.2 to 0.7 eV under the highest, and with nitrogen can put it further. Its conduction edge passes over up to as many empty levels that are spread over fewer than ten atoms.", "run_times": ["r²SCAN and HSE06 on the channel's crystal (4 atoms): 11 s on 16 vCPUs (Intel Xeon).", "melt, quench and vibrations of the glass with PET-MAD, 6 runs (102 atoms): 1,870 to 2,064 s each on 4 vCPUs (AMD EPYC).", "r²SCAN relaxation of the glass in the DFT code, 6 runs (102 atoms): 342 to 1,065 s each on 16 vCPUs (Intel Xeon).", "levels of the glass in the DFT code, once with HSE06 and twice with dielectric-dependent PBE0, 6 runs (102 atoms): 423 to 748 s each on 16 vCPUs (Intel Xeon).", "melt and quench of the insulator on the channel with PET-MAD, 10 runs (284 atoms): 1,243 to 2,596 s each on 16 vCPUs (AMD EPYC).", "r²SCAN relaxation of the stack in the DFT code, 10 runs (374 atoms): 586 to 868 s each on 16 vCPUs (Intel Xeon)."]}